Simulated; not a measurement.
{"formula": "Ti2FeNiIr2Ga2", "space_group": "P-4m2", "property": "orbital make-up of the electronic states", "method": {"name": "r²SCAN, with Löwdin's projections of the states", "program": "our DFT code", "known_error": "In our tests on 61 crystals, our DFT code and VASP agreed within 0.05 eV on a centre and 1 point on a share nine times in ten, but another choice of orbitals often changes a share by 10 to 60% of itself, and typically moves a centre by 0.1 eV, or by 0.3 for an early metal's d and 0.7 for a metal's p."}, "notes": ["Our DFT code projects the states on free atoms' orbitals, made orthogonal by Löwdin's method, and our own script averages over energy, so counts and shares are approximate.", "A shell's centre is the mean energy of the middle 80% of its filled states, over all its element's atoms, and its marks are the means around their 10% and 90% points. Its count includes its share of the bonds, so a formally empty shell has one too.", "Energies are from the Fermi level, and states are counted down to −12 eV, or −17 for Ti 3d, Ga 4s and Ga 4p. A shell may have gaps between its marks, so its centre is a mean and needn't be a level. Weight in a distant band can pull a mark far out, and the centre too.", "Densities of states are of both spins, and are converged to about 5%, except beside narrow peaks and in dips. Those at the Fermi level are averaged over about 0.1 eV, so beside a steep edge they take in its tail.", "The rest of the states lies in shells that aren't named, such as most elements' outer s, or in no orbital, as between the atoms. Most metals' empty p shells aren't projected on, so their neighbours' counts and shares take in part of that weight.", "These states are calculated without spin–orbit coupling, which would split Ir 5d.", "The remaining notes are on the crystal's structure and ground state.", "r²SCAN puts the magnetic metals Cr, Fe and Co too low in energy beside many of their compounds, so one that has been made can seem unstable, most of all where that element is among its competing phases.", "r²SCAN can give a metal moments that are too large, or that the real one lacks, and can choose the wrong order."], "values": {"filled_shells": {"Ti 3d": {"electrons_per_atom": 2.9, "centre_eV": -2.73, "lower_mark_eV": -5.6, "upper_mark_eV": -0.7}, "Fe 3d": {"electrons_per_atom": 6.9, "centre_eV": -1.93, "lower_mark_eV": -4.0, "upper_mark_eV": -0.6}, "Ni 3d": {"electrons_per_atom": 8.9, "centre_eV": -2.15, "lower_mark_eV": -3.7, "upper_mark_eV": -0.9}, "Ir 5d": {"electrons_per_atom": 8.0, "centre_eV": -3.56, "lower_mark_eV": -5.4, "upper_mark_eV": -1.6}, "Ga 4s": {"electrons_per_atom": 1.2, "centre_eV": -7.97, "lower_mark_eV": -9.6, "upper_mark_eV": -3.1}, "Ga 4p": {"electrons_per_atom": 2.6, "centre_eV": -4.13, "lower_mark_eV": -6.5, "upper_mark_eV": -1.2}}, "states_at_the_fermi_level_per_eV_per_atom": 0.45, "mean_states_per_eV_per_atom_in_ranges_from_the_fermi_level": {"−1.5 to 0 eV": 0.64, "−0.3 to 0 eV": 0.53, "0 to 0.3 eV": 0.46, "0 to 1.5 eV": 0.5}, "shares_at_the_fermi_level_percent": {"Ti 3d": 24, "Ni 3d": 22, "Ir 5d": 19, "Fe 3d": 15, "Ga 4p": 11, "Ga 4s": 1, "the rest": 7}, "states_at_the_fermi_level_per_eV_per_atom_of_its_element": {"Ti 3d": 0.43, "Fe 3d": 0.56, "Ni 3d": 0.8, "Ir 5d": 0.35, "Ga 4s": 0.024, "Ga 4p": 0.21}}, "structure": {"cell": {"a": 4.278, "c": 5.915}, "sites": [["Ti", "2g", 0, 0.5, 0.2466], ["Fe", "1a", 0, 0, 0], ["Ni", "1c", 0.5, 0.5, 0.5], ["Ir", "1b", 0.5, 0.5, 0], ["Ir", "1d", 0, 0, 0.5], ["Ga", "2g", 0, 0.5, 0.7501]], "relaxed_in": "r²SCAN", "starting_structure": "a calculated one from the Open Quantum Materials Database"}, "ground_state": {"method": "r²SCAN", "program": "our DFT code", "energy_above_hull_meV_per_atom": 31, "magnetic_order": "antiferromagnetic"}, "notes_on_the_results": {"notes": ["Within 1.5 eV of the Fermi level the density of states, per eV and atom and averaged over about 0.1 eV, is highest (1.30) at −0.70 eV. It stays above half of that from −0.88 to −0.58 eV. Within 1.5 eV of the Fermi level it is lowest (0.12) at +1.00 eV."]}, "run_times": {"this_property": ["Our DFT code, r²SCAN single point with density of states (16 atoms, 7×7×7 k-mesh, 12×12×12 k-mesh for the density of states, spin-polarised): 2.9 min on 16 vCPUs (AMD EPYC)."]}}